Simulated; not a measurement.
{"formula": "HfPd4Zn2Ga", "space_group": "P4/mmm", "property": "plasma frequency and Fermi velocity", "method": {"name": "r²SCAN", "program": "The DFT code and BoltzTraP2 26.3.1", "known_error": "In our tests on 28 metals, its plasma frequencies missed the measured ones by 13% in the median and were mostly too high, most of all in the magnets Fe and FeSn, at 1.7 and 2.6 times the measured."}, "notes": ["BoltzTraP2 interpolated the bands from 168 irreducible k-points. The sums over the Fermi surface are at 300 K, without spin–orbit coupling. The plasma frequency is Drude's, unscreened. All electrons are taken to have one mean free path λ, which isn't calculated. Correlations that make electrons heavier are left out."], "values": {"plasma_frequency_eV": 5.62, "rms_fermi_velocity_1e5_m_per_s": 6.42, "resistivity_times_mean_free_path_1e-16_ohm_m2": 10.8, "lowest_plasma_frequency_eV": 4.21, "highest_plasma_frequency_eV": 6.21, "resistivity_times_mean_free_path_along_best_axis_1e-16_ohm_m2": 9.28, "resistivity_times_mean_free_path_along_worst_axis_1e-16_ohm_m2": 16.1}, "structure": {"cell": {"a": 4.465, "c": 6.065}, "sites": [["Hf", "1a", 0, 0, 0], ["Pd", "4i", 0, 0.5, 0.2627], ["Zn", "1b", 0, 0, 0.5], ["Zn", "1c", 0.5, 0.5, 0], ["Ga", "1d", 0.5, 0.5, 0.5]], "relaxed_in": "r²SCAN", "starting_structure": "a calculated one from the Open Quantum Materials Database"}, "ground_state": {"method": "r²SCAN", "program": "dft", "energy_above_hull_meV_per_atom": 65, "magnetic_order": "none"}, "notes_on_the_results": {"notes": ["The plasma frequency is 6.21 eV in the ab plane and 4.21 along c, with a root mean square of 5.62. On their own k-mesh, these sums have 0.44 states per eV and atom at the Fermi level.", "The resistivity times λ is 9.28 × 10⁻¹⁶ Ω m² in the ab plane and 16.1 along c, with a harmonic mean of 10.8."]}, "run_times": {"this_property": ["r²SCAN single point with band energies, 2 runs (8 atoms, 392 k-points): 15 s (bands at 75 k-points) and 21 s (bands at 168 k-points) on 4 vCPUs (AMD EPYC).", "r²SCAN single point with band energies (8 atoms, 392 k-points, bands at 320 k-points): 15 s on 16 vCPUs (AMD EPYC).", "BoltzTraP2, band interpolation and Boltzmann transport, 2 runs (8 atoms): 8 s (4 bands, 75 irreducible k-points) and 8 s (5 bands, 168 irreducible k-points) on 4 vCPUs (AMD EPYC).", "Together these used 7.5 vCPU-minutes."]}}